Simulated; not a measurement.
{"film": "Ru", "face": "Ru(0001)", "precursor": "RuOF4", "co_reactants": ["CH3CH(CH3)OH"], "about": "A calculated cycle of thermal atomic layer deposition (ALD), in growth on one face of the film itself, so it says nothing of nucleation on another material. Its values are calculated, and use a measurement only where they say so. The precursor and the process may never have been tried, and volatility wasn't calculated. * marks an adsorbed species, (g) a gas and (s) a solid. Formulas show which atoms are joined, and no multiple bonds.", "caveat": "In rev-vdW-DF2's tests of this slab with Cl, CO and an adatom, a finer k-mesh than the energies' moved an energy of adsorption by up to 0.01 eV (0.5%), a wider cell (where the site was the same) by 0.01 eV (0.6%), and more held layers by 0.07 eV (3.3%), where the percentages are of those energies' mean size.", "series": ["Thermal ALD on Ru(0001) with CH3CH(CH3)OH, in which the metal's precursor changes", "Thermal ALD on Ru(0001) from RuOF4, in which the co-reactant changes", "Thermal ALD from RuOF4 and CH3CH(CH3)OH, in which the film or its face changes"], "conditions": "RuOF4 at 10 Pa for 2 s, then CH3CH(CH3)OH at 100 Pa for 10 s, each followed by 5 s in vacuum.", "method": {"slab": "The slab was cut from the crystal at rev-vdW-DF2's lattice (a = 2.711, c = 4.276 Å), and is 6.4 Å thick, with its lowest 50% of atoms held.", "dft": "Plane-wave PAW DFT in our DFT code. Each adsorbed fragment and each step was calculated alone on a slab about 11 to 14 Å wide. Learned potentials proposed poses and paths, and rev-vdW-DF2 gave the structures and the adsorbates' harmonic vibrations. r²SCAN+rVV10, optB88-vdW and RPBE are single points on those. optB88-vdW is close kin to rev-vdW-DF2, so their agreement shows little. RPBE has no dispersion, and can leave a molecule unbound on those structures, which acts as a false barrier to its landing, so its kinetics means little for bulky precursors.", "network": "The steps were listed by rule: the loss of each ligand, the scissions of small fragments, chosen transfers of H and of ligands, and the ways to volatile products. A step outside that list may be faster. A metal complex or silane that any of our cycles doses is taken only in the pose in which it lands, even where a step makes it on the face. Some have a form that is lower by 0.2 to about 2 eV, so such a step can be far too slow. A larger ligand breaks down only by the one or two routes that a rough search with the learned potential PET-MAD found easiest, and takes H in one order. That choice matters: for one Ru precursor, adding other cycles' carbon fragments cut the growth 7 to 600 times, and the precursor's own deposition thousands of times.", "rates": "Harmonic transition-state theory, on the adsorbates' own modes less a saddle's lowest, with those under 50 cm⁻¹ raised to that, and ideal gases with their full entropy. There's no tunnelling, and equivalent paths count once. Diffusion and a molecule's landing in its adsorbed state are assumed to have no barrier. An atom joins or leaves a solid, with no barrier, as a bare adatom. On a flat face a lone one usually lies well above the solid, so the last ligand may leave more easily at a real step or island. A metal atom can also do so with one of the face's O, as at a kink, and in a further run with one halogen. Either can give etching, which may or may not be real. Where DFT's layers of a compound film's own elements, or of Al or Zn, gather into islands, atoms also pass straight between those and the solids, which can speed etching as well as growth, though a step's values are a lone adatom's. Other atoms first have to leave theirs.", "simulation": "Our own mean-field rate equations, with 15 sites a nm² and nothing fitted to measurements, ran from the clean face for up to 100 cycles. Residues can go on building up for thousands, so even a growth that isn't marked as still changing may later fall, or stop. By-products never return, one with a metal, Si or B but no C or H leaves no faster than its vapour pressure in that functional allows (where it isn't also a reactant, and the calculated solids and 100 Pa of O2 can make it up; RPBE's is often many powers of ten above the others', and can give false etching), and the face keeps its structure. In a cycle, residues stay on top and block the face, and a solid that their chemical potentials favour is only noted. The precursor was also run by itself, on the steps that all its cycles on this face share, and once more with its metal's carbides, nitrides, oxides and phosphides free to grow and one atomic layer of the film within reach. Any carbon of its own can also become graphite, with no barrier, in a third such run, and in no other. In those three its own O, and its N except on a nitride, are crowded as its other fragments are. No other solid has a surface of its own, so the model can miss the growth of an oxide that ends a real window. The cycles ended sooner only where they repeated exactly, or were very slow to integrate. Any others are marked as still changing if their deposit varied by over 5% plus 0.005 atoms a nm² in the last 30, unless they swing. A swing's mean can depend on the time steps. Bare foreign adatoms that are under 1e-20 a site name no solid, unless the face also holds islands of them, or bare carbon chains. A gas whose solids weren't calculated is assumed to have another halide's vapour pressure: RuF3 takes RhF3's, RuF4 takes RhF4's, RuOF3 takes MoOF3's, RuOF2 takes MoOF2's and RuOF takes MoOF's. In rev-vdW-DF2 at 300 °C, 37 pairs of one metal's like chlorides, bromides and iodides, of which at least one was under 100 Pa, differed by a mean 0.8 powers of ten (6% of the free energy of vaporisation), and Mo's and Rh's fluorides by up to 4.", "crowding": "A fragment's binding weakens as in DFT's layers of it, or of one with the same two or more atoms other than H, and steeply beyond the densest, which a small cell can make too sharp for a large ligand. Any other, and NH3, is raised by the layer's spreading pressure times its van der Waals footprint, and if it's volatile by at most its binding. Any attraction in DFT's layers is left out, unless single atoms gather into islands. A gas with a calculated vapour pressure counts as volatile above 1e-4 Pa, a sharp switch that can itself start or stop the growth. Only this cycle's own layers lend their curves, so another cycle on this face may crowd the same fragment differently. A molecule that may lie on top of the layer takes almost no room, so one that evaporates slowly can pile up past a layer. A metal complex's saddle is raised as its reactants are, and any other by the mean of its two sides. There are no hydrogen bonds between unlike species, so NH3 and H2O are hindered too much. In 5678 of our rev-vdW-DF2 calculations of a fragment or a saddle in a layer of another, made after this rule was chosen, the mean rise was 0.52 eV, and 0.80 eV by this rule, whose mean error was 0.50 eV (77% of the rises' mean size). 40% of those layers were of O, CO, Cl or F, and 75% on pure metals. A full layer can jam, since a step's products need their whole size in it, which can give a false lack of growth. Growth can be very sensitive to those sizes: making one residue 7% smaller cut one cycle's a hundredfold, and giving fragments that differ only in H their own sizes, in place of one, moved some onsets by over 200 K, in several functionals alike. The model also assumes that H crowds only H, that bare metal atoms crowd only each other, that a co-reactant's own O, N, halogen, Si, B, Al or Zn species crowd only each other (but for O beside a halide or oxide precursor), and that all the rest crowd each other. In DFT's layers those groups do crowd each other. The assumption stands in for a real layer's defects and for reactions on top of it, so the groups' amounts can add up to more than a real face holds. One further run has a single group. Where a layer was calculated in two cells, and its lone fragment binds more strongly in the wider one than in the narrower, that gain is left out, as is any smaller repulsion."}, "checks_against_measurements": ["This model missed our pass mark against published processes (70% of each outcome right, and temperatures within 50 K, better than guessing their median and 75% in order). So did an earlier version, whose cases guided its changes. It ran at its own doses, on flat faces, and is fitted to no case, but wasn't built blind to any. Growth counted, self-limited or not, at any temperature that the paper tried, unless one foreign solid stayed favoured. The figures are rev-vdW-DF2's. Its new cases are too few for a pass. Of 6 processes that grew the metal, it grew it in 3, but all of those are just old cases with one more dose. In 6 that grew an oxide or a nitride, it grew no metal, but nothing else either. For 7 precursors, its temperatures of decomposition were a mean 219 K from the published ones (42% of the absolute temperature; +162 K with its sign), or 120 K (23%; +40 K) if their carbon can become graphite, against 85 K for guessing their median. Many of the published ones are only upper bounds, and one is disputed. On the old cases, which are no test of the changes, it grew the metal in 19 of the 24 that did (RPBE in 4, and rev-vdW-DF2 in 2 if every adsorbate crowds every other), and wrongly in 3 of the 11 that didn't. It was off by 78 K (16%; +58 K) in 18 lowest reported temperatures of growth, against 47 K for guessing, and by 267 K (50%; +255 K) in 8 of decomposition, or 126 K (24%; +37 K) with graphite, against 86 K. Temperatures outside 50 to 650 °C count as those ends, and without graphite 9 of the 15 precursors didn't decompose below 650 °C. Most of the processes that grew the metal burn the ligands of Ru, Rh or Ir, and none confirms the model's growth from a chloride, or of a silicide or an aluminide.", "Against the tabulated enthalpies of 26 whole reactions of 12 precursors (halides, carbonyls and RuO₄), for each molecule of precursor, the mean absolute error was 1.57 eV (47% of the mean size) in rev-vdW-DF2, 1.59 (47%) in r²SCAN+rVV10, 1.94 (57%) in optB88-vdW and 1.76 (52%) in RPBE. Every one was too far uphill in every method, so the methods' spread doesn't show this error. VASP repeated three of them in all but RPBE, and was a further 0.05 to 0.36 eV uphill (2% to 13% of the error). In rev-vdW-DF2, 93 differences between them of over 0.3 eV (5.1 on average) were 15% off, and 95% had the right sign. So rev-vdW-DF2 missed our pass mark (0.5 eV and 15%). For 3 that burn two precursors' ligands, the mean absolute error was 5.53 eV (8.9% of the mean size) in rev-vdW-DF2, 4.46 (7.1%) in r²SCAN+rVV10, 5.67 (9.1%) in optB88-vdW and 4.88 (7.8%) in RPBE. So rev-vdW-DF2 missed our pass mark (the same).", "Against 15 barriers of small molecules on Ru, Rh, Ir and NiAl, derived from measurements (three are those of functionals that match molecular beams, one of them RPBE), the mean absolute error was 0.41 eV (46% of the mean size) in rev-vdW-DF2, 0.50 (55%) in r²SCAN+rVV10, 0.35 (39%) in optB88-vdW and 0.16 (18%) in RPBE. On average rev-vdW-DF2 put the 7 from the gas 0.56 eV (77%) too low, the 5 splittings on the surface 0.29 eV (31%) too low and the 3 recombinations 0.28 eV (22%) too high. In rev-vdW-DF2, 29 differences between them of over 0.2 eV (0.87 on average) were 58% off, and 86% had the right sign. So rev-vdW-DF2 missed our pass mark (0.2 eV and 25%, with differences under 50% off and 85% right in sign). RPBE met it. Trends between faces are barely tested. No measured case had a halogen, a precursor or a large ligand, or was on Mo or a silicide.", "Against 9 binding energies of H, O and small molecules on Ru, Rh and Ir, derived from measurements, the mean absolute error was 0.33 eV (29% of the mean size) in rev-vdW-DF2, 0.49 (43%) in r²SCAN+rVV10, 0.33 (29%) in optB88-vdW and 0.29 (25%) in RPBE. In rev-vdW-DF2, all of them were too strong. RPBE's error is mostly that of NH₃ and two alkanes, which it binds too weakly or not at all. In rev-vdW-DF2, 7 differences between them of over 0.2 eV (0.61 on average) were 25% off, and 100% had the right sign. So rev-vdW-DF2 missed our pass mark (0.2 eV and 25%, with differences under 50% off and 85% right in sign). Trends between faces are barely tested. No measured case had a halogen, a precursor or a large ligand, or was on Mo or a compound."], "this_network": {"fragments": 79, "steps": {"with a saddle": 137, "with no saddle on their lowest proposed path": 4, "dropped, since a fragment of theirs falls apart by itself": 1, "left out for want of a value": 1}, "layers": 11, "left_out": ["RuOF4* + H* → RuOF3* + HF*"]}, "how_steps_are_given": "Each functional's list is the reaction energy and the barrier (electronic, in eV), and log10 of the rate constant per second at 200, 300 and 400 °C. All are for the bare face, and count from reactants that lie apart, so crowding changes them. A rate is the constant times each reactant's coverage, and a landing's is for one site at its dose's pressure. The bonds and the prefactor are rev-vdW-DF2's, and the prefactor goes with the electronic barrier at 300 °C. The lists of fastest steps rank only scissions, chosen transfers and desorption, and not additions or most other reverse steps, which may be faster.", "cycle": {"simulation": "rev-vdW-DF2's at 600 °C", "outcome": "self-limited growth", "its last cycle's balance for each Ru atom, to two figures, without traces but with side reactions, which an endless supply of gas can make huge": "16 RuOF4(g) + 15 CH3CH(CH3)OH(g) → Ru(s) + 9.8 RuF4(g) + 5.1 RuOF3(g) + 2.7 CH3C(CH2)OH(g) + 10 CH3C(CH3)O(g) + 2.2 CF2O(g) + 3.7 CO(g) + 19 H2(g) + 3.4 O2(g) + 4.5 HF(g) + 0.28 F(g)", "doubt": "For its gases to leave at 600 °C, the model's crowding has to weaken their binding: RuOF3's by at least 1.1 eV and F's by at least 1.6 eV. On a real face they may stay, or react in another way.", "route": "One closed route along that cycle's net flows, for one unit of Ru. Others run beside it, so its net reaction needn't be the balance.", "net": {"reaction": "RuOF4(g) + 1/2 CH3CH(CH3)OH(g) → Ru(s) + 3/2 CF2O(g) + 3/2 H2(g) + HF(g)", "electronic energy, and free energy at 200, 300 and 400 °C with each gas at 1 bar, in eV": {"rev-vdW-DF2": [-1.65, -3.51, -3.82, -4.14], "r²SCAN+rVV10": [-1.56, -3.42, -3.73, -4.05], "optB88-vdW": [-1.4, -3.26, -3.58, -3.9], "RPBE": [-1.39, -3.25, -3.57, -3.89]}, "agreement": "The functionals agree on the sign at 300 °C, where they differ by up to 0.25 eV, or 7% of its mean size.", "by_other_methods": {"about": "Enthalpy at 298 K, partly from measurement. The gases and the solid's free atoms are in each method, in Gaussians, with rev-vdW-DF2's vibrations. The atoms condense by their elements' measured enthalpies of sublimation (CRC Handbook, 2000), and a compound forms from its elements in rev-vdW-DF2. It has no spin–orbit coupling, whose lowering of a heavy atom would put deposition further downhill. No rate or simulation uses it. Against the tabulated enthalpies of 12 reductions of gaseous halides and oxides by H₂, the mean absolute error was 0.46 eV (20% of the mean size) in ωB97M-V, 0.55 (23%) in ωB97M(2) and 0.35 (15%) in CCSD(T). So ωB97M-V missed our pass mark (0.5 eV and 15%). On the 26 reactions by which the slabs' methods were checked, the mean absolute error was 0.72 eV (21% of the mean size) in ωB97M-V, 0.85 (25%) in ωB97M(2) and 0.32 (9.4%) in CCSD(T). On the 3 that burn ligands, the mean absolute error was 1.68 eV (2.7% of the mean size) in ωB97M-V, 1.68 (2.7%) in ωB97M(2) and 0.32 (2.1%) in CCSD(T) (on the 1 that gave a value). No scored case had Rh or Ir.", "enthalpy_at_25_°C_eV": {"CCSD(T)": -3.41, "ωB97M-V": -3.71, "ωB97M(2)": -2.75}}}, "doses": [{"dose": "RuOF4", "sum": "3/2 RuOF4(g) + 1/2 C2* + 1/2 C* → 3/2 Ru(s) + 3/2 CF2O(g) + 3 F*", "steps": [{"step": "RuOF4(g) → RuOF4*", "times": "3/2", "rev-vdW-DF2": [-4.61, 0.0, 3.8, 3.7, 3.7], "r²SCAN+rVV10": [-5.4, 0.0, 3.8, 3.7, 3.7], "optB88-vdW": [-4.69, 0.0, 3.8, 3.7, 3.7], "RPBE": [-2.98, 0.0, 3.8, 3.7, 3.7]}, {"step": "RuOF4* → RuOF3* + F*", "times": "3/2", "rev-vdW-DF2": [-0.41, 0.25, 10.8, 11.2, 11.5], "r²SCAN+rVV10": [-0.43, 0.31, 10.1, 10.7, 11.1], "optB88-vdW": [-0.43, 0.24, 10.8, 11.3, 11.6], "RPBE": [-0.56, 0.14, 11.9, 12.2, 12.4], "bonds_at_the_saddle": "Ru–F 2.35 Å", "log10_prefactor": 13.4}, {"step": "RuOF3* → RuOF2* + F*", "times": "3/2", "rev-vdW-DF2": [-0.27, 0.34, 9.0, 9.6, 10.0], "r²SCAN+rVV10": [-0.17, 0.49, 7.4, 8.3, 8.9], "optB88-vdW": [-0.21, 0.37, 8.7, 9.4, 9.8], "RPBE": [-0.17, 0.45, 7.8, 8.6, 9.2], "bonds_at_the_saddle": "Ru–F 2.12 Å", "log10_prefactor": 12.6}, {"step": "RuOF2* → RuOF* + F*", "times": "3/2", "rev-vdW-DF2": [-0.18, 0.21, 10.9, 11.3, 11.6], "r²SCAN+rVV10": [-0.16, 0.29, 10.1, 10.6, 11.0], "optB88-vdW": [-0.19, 0.21, 11.0, 11.4, 11.6], "RPBE": [-0.27, 0.13, 11.8, 12.0, 12.2], "bonds_at_the_saddle": "Ru–F 2.99 Å", "log10_prefactor": 13.2}, {"step": "RuOF* → RuO* + F*", "times": "3/2", "rev-vdW-DF2": [0.42, 0.83, 4.0, 5.5, 6.6], "r²SCAN+rVV10": [0.41, 0.77, 4.6, 6.0, 7.0], "optB88-vdW": [0.41, 0.82, 4.1, 5.6, 6.7], "RPBE": [0.38, 0.98, 2.4, 4.2, 5.5], "bonds_at_the_saddle": "Ru–F 3.05 Å", "log10_prefactor": 12.8}, {"step": "C2* → 2 C*", "times": "1/2", "rev-vdW-DF2": [-0.74, 1.15, 1.1, 3.2, 4.6], "r²SCAN+rVV10": [-0.87, 1.17, 0.9, 3.0, 4.5], "optB88-vdW": [-0.73, 1.16, 1.0, 3.1, 4.6], "RPBE": [-0.68, 1.16, 1.0, 3.1, 4.6], "bonds_at_the_saddle": "C–C 2.03 Å", "log10_prefactor": 13.3}, {"step": "RuO* → Ru(s) + O*, as at a kink, with no saddle by assumption", "times": "3/2", "reaction_energy_eV": {"rev-vdW-DF2": -1.85, "r²SCAN+rVV10": -2.03, "optB88-vdW": -1.77, "RPBE": -1.39}}, {"step": "C* + F* → CF*", "times": "3/2", "rev-vdW-DF2": [0.33, 1.3, -1.1, 1.3, 3.0], "r²SCAN+rVV10": [0.53, 1.49, -3.1, -0.3, 1.6], "optB88-vdW": [0.36, 1.32, -1.3, 1.2, 2.9], "RPBE": [0.17, 1.22, -0.2, 2.1, 3.7], "bonds_at_the_saddle": "C–F 1.80 Å", "log10_prefactor": 12.8}, {"step": "CF* + F* → CF2*", "times": "3/2", "rev-vdW-DF2": [1.3, 1.38, -2.1, 0.4, 2.3], "r²SCAN+rVV10": [1.41, 1.51, -3.5, -0.7, 1.3], "optB88-vdW": [1.3, 1.38, -2.1, 0.5, 2.3], "RPBE": [1.23, 1.34, -1.7, 0.8, 2.6], "bonds_at_the_saddle": "F–C 1.75 Å", "log10_prefactor": 12.6}, {"step": "CF2* + O* → CF2O*", "times": "3/2", "rev-vdW-DF2": [0.56, 1.29, -0.7, 1.7, 3.4], "r²SCAN+rVV10": [0.62, 1.42, -2.1, 0.6, 2.5], "optB88-vdW": [0.55, 1.27, -0.4, 1.9, 3.6], "RPBE": [0.44, 1.17, 0.6, 2.8, 4.4], "bonds_at_the_saddle": "O–C 2.00 Å", "log10_prefactor": 13.1}, {"step": "CF2O* → CF2O(g)", "times": "3/2", "rev-vdW-DF2": [0.88, 0.88, 8.1, 9.6, 10.7], "r²SCAN+rVV10": [1.12, 1.12, 5.5, 7.5, 8.9], "optB88-vdW": [0.91, 0.91, 7.7, 9.3, 10.4], "RPBE": [-0.01, 0.0, 13.0, 13.1, 13.1], "log10_prefactor": 17.3}]}, {"dose": "CH3CH(CH3)OH", "sum": "1/2 Ru(s) + 1/2 CH3CH(CH3)OH(g) + 3 F* → 1/2 RuOF4(g) + 3/2 H2(g) + HF(g) + 1/2 C2* + 1/2 C*", "steps": [{"step": "CH3CH(CH3)OH(g) → CH3CH(CH3)OH*", "times": "1/2", "rev-vdW-DF2": [-0.91, 0.0, 5.0, 5.0, 4.9], "r²SCAN+rVV10": [-1.1, 0.0, 5.0, 5.0, 4.9], "optB88-vdW": [-0.97, 0.0, 5.0, 5.0, 4.9], "RPBE": [-0.02, 0.0, 1.2, 1.4, 1.5]}, {"step": "CH3CH(CH3)OH* → CH3CH(CH2)OH* + H*", "times": "1/2", "rev-vdW-DF2": [-0.24, 0.6, 7.2, 8.1, 8.7], "r²SCAN+rVV10": [-0.37, 0.57, 7.5, 8.3, 8.9], "optB88-vdW": [-0.09, 0.71, 6.0, 7.1, 7.9], "RPBE": [0.12, 0.86, 4.4, 5.7, 6.7], "bonds_at_the_saddle": "C–H 1.52 Å", "log10_prefactor": 13.3}, {"step": "CH3CH(CH2)OH* → CH3C(CH2)OH* + H*", "times": "1/2", "rev-vdW-DF2": [-0.43, 0.4, 9.8, 10.3, 10.7], "r²SCAN+rVV10": [-0.51, 0.38, 10.1, 10.6, 10.9], "optB88-vdW": [-0.31, 0.53, 8.5, 9.3, 9.8], "RPBE": [-0.18, 0.59, 7.9, 8.7, 9.3], "bonds_at_the_saddle": "C–H 1.37 Å", "log10_prefactor": 13.9}, {"step": "CH3C(CH2)OH* → CH3C(CH)OH* + H*", "times": "1/2", "rev-vdW-DF2": [-0.41, 0.23, 11.7, 12.0, 12.2], "r²SCAN+rVV10": [-0.45, 0.22, 11.8, 12.0, 12.2], "optB88-vdW": [-0.35, 0.29, 11.1, 11.5, 11.7], "RPBE": [-0.36, 0.28, 11.2, 11.6, 11.8], "bonds_at_the_saddle": "C–H 1.55 Å", "log10_prefactor": 14.0}, {"step": "CH3C(CH)OH* → CH3C(C)OH* + H*", "times": "1/2", "rev-vdW-DF2": [-0.46, 0.23, 12.2, 12.5, 12.8], "r²SCAN+rVV10": [-0.44, 0.28, 11.7, 12.1, 12.4], "optB88-vdW": [-0.45, 0.24, 12.1, 12.4, 12.6], "RPBE": [-0.64, 0.06, 13.0, 13.1, 13.1], "bonds_at_the_saddle": "C–H 1.51 Å", "log10_prefactor": 14.5}, {"step": "CH3C(C)OH* → CH3CC* + OH*", "times": "1/2", "rev-vdW-DF2": [-0.44, 0.6, 6.8, 7.9, 8.6], "r²SCAN+rVV10": [-0.61, 0.58, 7.1, 8.1, 8.8], "optB88-vdW": [-0.38, 0.59, 7.0, 8.0, 8.7], "RPBE": [-0.14, 0.79, 4.9, 6.2, 7.2], "bonds_at_the_saddle": "C–O 2.10 Å", "log10_prefactor": 13.2}, {"step": "CH3CC* → CH3C* + C*", "times": "1/2", "rev-vdW-DF2": [-0.33, 0.95, 3.1, 4.8, 6.0], "r²SCAN+rVV10": [-0.43, 0.98, 2.9, 4.6, 5.9], "optB88-vdW": [-0.35, 0.95, 3.2, 4.9, 6.1], "RPBE": [-0.28, 0.96, 3.0, 4.7, 5.9], "bonds_at_the_saddle": "C–C 2.07 Å", "log10_prefactor": 13.2}, {"step": "CH3C* → CH2C* + H*", "times": "1/2", "rev-vdW-DF2": [-0.1, 0.47, 8.3, 8.9, 9.4], "r²SCAN+rVV10": [-0.18, 0.42, 8.8, 9.3, 9.8], "optB88-vdW": [-0.01, 0.56, 7.3, 8.1, 8.7], "RPBE": [0.08, 0.64, 6.5, 7.5, 8.2], "bonds_at_the_saddle": "C–H 1.61 Å", "log10_prefactor": 13.1}, {"step": "CH2C* → CHC* + H*", "times": "1/2", "rev-vdW-DF2": [-0.1, 0.81, 6.2, 7.5, 8.4], "r²SCAN+rVV10": [-0.18, 0.77, 6.6, 7.8, 8.7], "optB88-vdW": [0.03, 0.94, 4.8, 6.3, 7.4], "RPBE": [0.05, 0.93, 4.9, 6.4, 7.4], "bonds_at_the_saddle": "C–H 1.48 Å", "log10_prefactor": 14.6}, {"step": "CHC* → C2* + H*", "times": "1/2", "rev-vdW-DF2": [0.48, 1.31, 0.7, 2.9, 4.5], "r²SCAN+rVV10": [0.42, 1.31, 0.7, 2.9, 4.5], "optB88-vdW": [0.52, 1.35, 0.3, 2.6, 4.2], "RPBE": [0.55, 1.37, 0.0, 2.4, 4.0], "bonds_at_the_saddle": "C–H 1.60 Å", "log10_prefactor": 14.4}, {"step": "OH* → H* + O*", "times": "1/2", "rev-vdW-DF2": [-0.73, 0.91, 4.6, 6.1, 7.1], "r²SCAN+rVV10": [-0.81, 0.96, 4.0, 5.6, 6.7], "optB88-vdW": [-0.7, 0.94, 4.3, 5.8, 6.8], "RPBE": [-0.67, 0.95, 4.2, 5.7, 6.8], "bonds_at_the_saddle": "O–H 1.33 Å", "log10_prefactor": 14.1}, {"step": "F* + H* → HF*", "rev-vdW-DF2": [0.79, 1.14, 1.8, 3.9, 5.3], "r²SCAN+rVV10": [0.95, 1.31, 0.1, 2.4, 4.1], "optB88-vdW": [0.78, 1.16, 1.6, 3.7, 5.2], "RPBE": [0.57, 1.05, 2.9, 4.7, 6.1], "bonds_at_the_saddle": "F–H 1.29 Å", "log10_prefactor": 13.9}, {"step": "HF* → HF(g)", "rev-vdW-DF2": [0.22, 0.22, 11.9, 12.2, 12.3], "r²SCAN+rVV10": [0.33, 0.33, 10.7, 11.2, 11.5], "optB88-vdW": [0.23, 0.23, 11.7, 12.0, 12.2], "RPBE": [-0.04, 0.0, 13.0, 13.1, 13.1], "log10_prefactor": 14.1}, {"step": "2 H* → H2*, with no saddle by assumption", "times": "3/2", "note": "Many starts of H2* fell apart as they relaxed on the learned potential PET-MAD, so the simulation lets it split and rejoin with no saddle, beside any path that has one. DFT didn't test that.", "reaction_energy_eV": {"rev-vdW-DF2": 0.71, "r²SCAN+rVV10": 0.77, "optB88-vdW": 0.67, "RPBE": 0.66}}, {"step": "H2* → H2(g)", "times": "3/2", "rev-vdW-DF2": [0.52, 0.52, 9.1, 9.9, 10.5], "r²SCAN+rVV10": [0.69, 0.69, 7.3, 8.5, 9.3], "optB88-vdW": [0.44, 0.44, 9.9, 10.6, 11.1], "RPBE": [0.28, 0.28, 11.6, 12.0, 12.3], "log10_prefactor": 14.5}, {"step": "Ru(s) + O* → RuO*, as at a kink, with no saddle by assumption", "times": "1/2", "reaction_energy_eV": {"rev-vdW-DF2": 1.85, "r²SCAN+rVV10": 2.03, "optB88-vdW": 1.77, "RPBE": 1.39}}, {"step": "RuO* + F* → RuOF*", "times": "1/2", "rev-vdW-DF2": [-0.42, 0.42, 7.8, 8.6, 9.1], "r²SCAN+rVV10": [-0.41, 0.37, 8.4, 9.0, 9.5], "optB88-vdW": [-0.41, 0.41, 7.9, 8.6, 9.2], "RPBE": [-0.38, 0.6, 5.8, 6.9, 7.7], "bonds_at_the_saddle": "Ru–F 3.05 Å", "log10_prefactor": 12.3}, {"step": "RuOF* + F* → RuOF2*", "times": "1/2", "rev-vdW-DF2": [0.18, 0.39, 8.3, 9.0, 9.5], "r²SCAN+rVV10": [0.16, 0.45, 7.7, 8.5, 9.1], "optB88-vdW": [0.19, 0.39, 8.3, 9.0, 9.5], "RPBE": [0.27, 0.41, 8.1, 8.9, 9.4], "bonds_at_the_saddle": "Ru–F 2.99 Å", "log10_prefactor": 12.5}, {"step": "RuOF2* + F* → RuOF3*", "times": "1/2", "rev-vdW-DF2": [0.27, 0.61, 5.7, 6.9, 7.7], "r²SCAN+rVV10": [0.17, 0.66, 5.2, 6.4, 7.3], "optB88-vdW": [0.21, 0.58, 6.1, 7.2, 7.9], "RPBE": [0.17, 0.62, 5.6, 6.8, 7.6], "bonds_at_the_saddle": "Ru–F 2.12 Å", "log10_prefactor": 12.2}, {"step": "RuOF3* + F* → RuOF4*", "times": "1/2", "rev-vdW-DF2": [0.41, 0.66, 5.4, 6.6, 7.5], "r²SCAN+rVV10": [0.43, 0.74, 4.5, 5.9, 6.9], "optB88-vdW": [0.43, 0.67, 5.3, 6.5, 7.4], "RPBE": [0.56, 0.7, 4.9, 6.3, 7.2], "bonds_at_the_saddle": "Ru–F 2.35 Å", "log10_prefactor": 12.4}, {"step": "RuOF4* → RuOF4(g)", "times": "1/2", "rev-vdW-DF2": [4.61, 4.61, -31.1, -22.7, -16.8], "r²SCAN+rVV10": [5.4, 5.4, -39.6, -29.7, -22.7], "optB88-vdW": [4.69, 4.69, -32.0, -23.4, -17.4], "RPBE": [2.98, 2.98, -13.8, -8.4, -4.6], "log10_prefactor": 17.8}]}]}, "competing_reactions": {"fastest_steps_of_each_reactant_and_ligand": {"RuOF4*": [{"step": "RuOF4* → RuF4* + O*", "rev-vdW-DF2": [-0.75, 0.06, 12.2, 12.3, 12.3], "r²SCAN+rVV10": [-0.9, 0.02, 12.5, 12.6, 12.6], "optB88-vdW": [-0.83, 0.05, 12.3, 12.4, 12.4], "RPBE": [-0.64, 0.04, 12.3, 12.4, 12.5], "bonds_at_the_saddle": "Ru–O 2.46 Å", "log10_prefactor": 12.8}, {"step": "RuOF4* → RuOF3* + F*", "values": "as above"}, {"step": "RuOF4* → RuOF4(g)", "values": "as above"}], "CH3CH(CH3)OH*": [{"step": "CH3CH(CH3)OH* → CH3CH(CH3)OH(g)", "rev-vdW-DF2": [0.91, 0.91, 7.3, 8.9, 9.9], "r²SCAN+rVV10": [1.1, 1.1, 5.3, 7.2, 8.5], "optB88-vdW": [0.97, 0.97, 6.7, 8.4, 9.5], "RPBE": [0.02, 0.02, 13.0, 13.1, 13.1], "log10_prefactor": 16.9}, {"step": "CH3CH(CH3)OH* → CH3CH(CH3)O* + H*", "rev-vdW-DF2": [-0.79, 0.7, 7.7, 8.6, 9.2], "r²SCAN+rVV10": [-0.89, 0.75, 7.1, 8.1, 8.8], "optB88-vdW": [-0.75, 0.75, 7.1, 8.1, 8.8], "RPBE": [-0.51, 0.87, 5.8, 7.1, 7.9], "bonds_at_the_saddle": "O–H 1.43 Å", "log10_prefactor": 14.7}, {"step": "CH3CH(CH3)OH* → CH3CH(CH2)OH* + H*", "values": "as above"}]}, "the_precursor_alone": {"about": "One dose and purge of the precursor on the clean face at 400 °C, in rev-vdW-DF2's simulation.", "gases_given_off_less_taken_up_per_nm2": {"RuOF4(g)": -13, "RuF4(g)": 11, "RuOF3(g)": 1.0, "O2(g)": 0.063}, "left_on_each_nm2": {"F*": 4.1}, "doubt": "For its gases to leave at 400 °C, the model's crowding has to weaken their binding: RuF4's by at least 1.4 eV and RuOF3's by at least 1.8 eV. On a real face they may stay, or react in another way.", "one_of_its_routes": "RuOF4(g) → RuF4(g) + O*", "steps": [{"step": "RuOF4(g) → RuOF4*", "values": "as above"}, {"step": "RuOF4* → RuF4* + O*", "values": "as above"}, {"step": "RuF4* → RuF4(g)", "rev-vdW-DF2": [4.07, 4.07, -24.4, -17.0, -11.8], "r²SCAN+rVV10": [4.28, 4.28, -26.6, -18.8, -13.4], "optB88-vdW": [4.19, 4.19, -25.6, -18.0, -12.7], "RPBE": [2.42, 2.42, -6.8, -2.5, 0.6], "log10_prefactor": 18.8}]}, "by_thermodynamics": {"about": "Each reactant's most favourable overall reaction by itself or with the film, whatever its rate, among the calculated solids and this network's gases, by rev-vdW-DF2's free energy at 300 °C.", "RuOF4": {"reaction": "1/2 Ru(s) + RuOF4(g) → 1/2 RuO2(s) + RuF4(g)", "electronic energy, and free energy at 200, 300 and 400 °C with each gas at 1 bar, in eV": {"rev-vdW-DF2": [0.01, -0.09, -0.11, -0.13], "r²SCAN+rVV10": [-0.68, -0.78, -0.8, -0.82], "optB88-vdW": [-0.16, -0.26, -0.28, -0.3], "RPBE": [0.09, -0.01, -0.03, -0.05]}, "agreement": "The functionals agree on the sign at 300 °C, where they differ by up to 0.77 eV, or 252% of its mean size."}, "CH3CH(CH3)OH": {"reaction": "CH3CH(CH3)OH(g) → 1/2 C(s) + 1/2 CO2(g) + 2 CH4(g)", "electronic energy, and free energy at 200, 300 and 400 °C with each gas at 1 bar, in eV": {"rev-vdW-DF2": [-0.65, -1.7, -1.89, -2.07], "r²SCAN+rVV10": [-0.63, -1.68, -1.87, -2.05], "optB88-vdW": [-0.7, -1.75, -1.94, -2.12], "RPBE": [-0.94, -1.99, -2.18, -2.36]}, "agreement": "The functionals agree on the sign at 300 °C, where they differ by up to 0.31 eV, or 16% of its mean size."}}, "decomposition_in_the_gas": {"method": "Single points in Gaussian bases in our DFT code, on PBE0-D3(BJ) structures, for the single steps that a search with the learned potential OrbMol-v2 found likeliest. Saddles have transition-state theory's rates, and bonds that break without one a ceiling, from rejoining at every collision. The rates are for 10 Pa of the vapour in 100 Pa of N2, and are forward ones alone, so less is lost where the products rejoin. Surfaces, chains and routes of several steps aren't counted, and can be far faster. Against 5 measured rates of silanes' and aluminium alkyls' eliminations at high pressure, the rates were off by a mean factor of 18.1 in ωB97M-V, 19.8 in PBE0-D3(BJ) and 86.0 in r²SCAN-D4. As free-energy barriers, in ωB97M-V, 8 differences between them of over 0.2 eV (0.68 on average) were 29% off, and 100% had the right sign. So ωB97M-V missed our pass mark (tenfold, with differences under 50% off and 85% right in sign). No transition metal's rate was checked, nor the slowing at low pressure. These rates aren't in the simulation.", "RuOF4": {"fastest_at_400_°C": "RuOF4 → RuOF3 + F", "log10 of a ceiling on the calculated channels' forward rate per second at 200, 300 and 400 °C": {"ωB97M-V": [-12.8, -8.1, -4.8], "PBE0-D3(BJ)": [-13.3, -8.5, -5.2], "r²SCAN-D4": [-17.9, -12.1, -8.2], "ωB97M(2)": [-15.1, -9.9, -6.4], "CCSD(T)": [-14.0, -9.0, -5.7]}}, "CH3CH(CH3)OH": {"fastest_at_400_°C": "CH3CH(CH3)OH → CH3CHCH2 + H2O", "log10 of the calculated channels' forward rate per second at 200, 300 and 400 °C": {"ωB97M-V": [-16.1, -10.9, -7.3], "PBE0-D3(BJ)": [-15.7, -10.5, -6.9], "r²SCAN-D4": [-14.0, -9.2, -5.6], "ωB97M(2)": [-16.6, -11.3, -7.6], "CCSD(T)": [-16.9, -11.6, -7.8]}}}}, "simulated_growth": {"about": "Simulated every 25 °C. Growth is the metal's atoms a nm² in the last cycle, and counts from 0.15. It's unlimited, as in chemical vapour deposition, if it's over 30 or if a dose of the precursor by itself still deposits over a quarter as much after 200 to 1,900 s of it, on the shared steps, which lack any traps or routes that this cycle's add. That deposit may then still be changing, by tenfold or more. What one reactant deposits otherwise is named at about that share, and etching is a net loss of the metal. Such rates assume an endless supply of gas. Self-limited growth needn't be saturated, since the cycle may clear the residues that stop a reactant by itself. A window is where growth is self-limited, the metal's share of the deposit is within 9 at.% of the film's, the precursor doesn't go on depositing with its residues, and no foreign solid is named. One is named only if it's favoured at the end of every dose (in unlimited growth, of the precursor's), among the elements and the incomplete set of compounds, nearly all binary, that were calculated. The face also has to hold over one atom a nm² of each of its foreign elements, even if only in whole ligands, so a solid may be favoured within a window too. Of several, the one that gains most for each of its atoms is named, though another may be more stable. Where the cycles swing, and no solid passes that test in all of them, one that passes it in over half of them is named. All four functionals put every checked deposition from a halide, a carbonyl or RuO4 too far uphill, by about half of its enthalpy's mean size, so a lack of growth, or etching, may be false even where they agree.", "doubt": "RuF4 (which is assumed to be as volatile as RhF4) leaves as fast as its vapour pressure in the model allows at 100 °C in rev-vdW-DF2; 150 to 175 °C in r²SCAN+rVV10. That rate is an upper bound, and the pressure can be several powers of ten off, so any etching, onset or end of growth there is unsure. Up to 400 °C the film is etched as RuOF3 (which is assumed to be as volatile as MoOF3) in only some functionals (350 to 400 °C in RPBE), so that may be their error.", "rev-vdW-DF2": {"°C": [100, 150, 200, 250, 300, 350, 400], "Ru in a cycle": [0, 0, 0, 0, 0, 0, 0], "Ru from the precursor alone": [0, 0, 0, 0, 0, 0, 0]}, "r²SCAN+rVV10": {"outcomes": {"50 to 75 °C": "no growth of Ru", "100 to 575 °C": "no growth of Ru, with solid RuO2 favoured", "600 to 650 °C": "etching"}, "°C": [100, 150, 200, 250, 300, 350, 400], "Ru in a cycle": [0, 0, 0, 0, 0, 0, 0], "Ru from the precursor alone": [0, 0, 0, 0, 0, 0, 0]}, "optB88-vdW": {"outcomes": {"50 °C": "no growth of Ru", "75 to 425 °C": "no growth of Ru, with solid RuO2 favoured", "450 to 550 °C": "no growth of Ru", "600 to 650 °C": "self-limited growth"}, "°C": [100, 150, 200, 250, 300, 350, 400], "Ru in a cycle": [0, 0, 0, 0, 0, 0, 0], "Ru from the precursor alone": [0, 0, 0, 0, 0, 0, 0]}, "RPBE": {"outcomes": {"50 to 325 °C": "no growth of Ru, with solid RuO2 favoured", "350 to 650 °C": "etching"}, "°C": [100, 150, 200, 250, 300, 350, 400], "Ru in a cycle": [0, 0, 0, 0, 0, -1.2, -1.6], "Ru from the precursor alone": [0, 0, 0, 0, 0, -0.017, -1.6], "at_325_°C_where_the_cycles_give_no_growth": {"left_on_each_nm2": {"F*": 7.7, "O*": 5.6}}}, "rev-vdW-DF2, if a metal atom can join or leave the film with one halogen, as at a kink": {"50 to 400 °C": "no growth of Ru, with solid RuO2 favoured", "425 °C": "etching, with solid RuO2 favoured", "450 to 650 °C": "etching"}}, "one_simulated_cycle": {"about": "Cycle 100 of rev-vdW-DF2's simulation at 600 °C, on each nm². Only the largest amounts are given.", "doses": [{"dose": "RuOF4", "gases_given_off_less_taken_up": {"RuOF4(g)": -33, "RuF4(g)": 19, "RuOF3(g)": 10, "O2(g)": 7.0, "CF2O(g)": 4.5, "CO(g)": 2.5, "F(g)": 0.54}, "left_after_its_purge": {"F*": 13, "O*": 1.3}}, {"dose": "CH3CH(CH3)OH", "gases_given_off_less_taken_up": {"H2(g)": 39, "CH3CH(CH3)OH(g)": -32, "CH3C(CH3)O(g)": 22, "HF(g)": 9.2, "CH3C(CH2)OH(g)": 5.6, "CO(g)": 5.2, "RuF4(g)": 0.79}, "left_after_its_purge": {"C2*": 2.5, "C*": 2.1}}]}, "simulated_window_up_to_400_°C": {"rev-vdW-DF2": "none", "r²SCAN+rVV10": "none", "optB88-vdW": "none", "RPBE": "none", "agreement": "No functional has one.", "rev-vdW-DF2, if every adsorbate crowds every other": "none", "rev-vdW-DF2, if the steps whose tops weren't found have no barrier": "none", "rev-vdW-DF2, if a metal atom can join or leave the film with one halogen, as at a kink": "none", "solids_within_a_cycle": "At 600 °C rev-vdW-DF2 favours solid RuO2 after RuOF4, by 0.22 eV an atom; and C after CH3CH(CH3)OH, by 0.78 eV an atom. The model keeps such atoms on top, for another dose to remove, so a real film may be less pure, or that solid."}}